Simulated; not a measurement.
{"formula": "Ba2CaWO6", "space_group": "I4/m", "property": "point defect", "of": {"defect": "Ca on Ba's site"}, "method": {"name": "DD-RSH-CAM supercell at one k-point, with the atoms held where r²SCAN left them after a search in PBEsol, and corrected for its size", "program": "VASP 6.6.1, with our DFT code for the band gap and the permittivities, and pydefect 0.10.1 for the correction", "known_error": "This sort of defect wasn't checked systematically, but donors' levels deeper than 0.1 eV were 0.4 eV from measured ones on average, and anion vacancies' 0.2 eV."}, "notes": ["Charges from +2 to −2 were calculated, in a supercell of 60 atoms whose images lie 10.3 Å apart. There, at one mean-value k-point, away from Γ, VASP relaxed 18 defect structures with PBEsol, and then, with r²SCAN, the best at each charge that the defect held. A relaxation stops, often at its first step in the second functional, once it is predicted to gain under 4 meV more in the first or 8 meV in the second, and that gain is counted. One that runs out of steps may have up to 50 meV left. The size correction (after Kumagai and Oba) uses a static permittivity of 24 to 27 by axis.", "An electron that might trap itself beside it wasn't sought. This Ca has no valence electron left to give once the defect's charge is 0, so at +2 the further holes are on the host's atoms. Only the nearest neighbours are listed, so longer bonds may be left out.", "The remaining notes are on the crystal's structure and ground state.", "In a wide-gap oxide of Ti, V, Nb, Ta, Mo or W, the gap in r²SCAN is typically 0 to 15% below the measured edge of absorption, by our tests."], "caution": "Some of these results are doubtful; see the notes after them.", "structure": {"cell": {"a": 5.928, "c": 8.44}, "sites": [["Ba", "4d", 0, 0.5, 0.25], ["Ca", "2a", 0, 0, 0], ["W", "2b", 0, 0, 0.5], ["O", "4e", 0, 0, 0.2716], ["O", "8h", 0.2442, 0.2998, 0]], "relaxed_in": "r²SCAN", "starting_structure": "a measured one from the Crystallography Open Database"}, "values": {"host_band_gap_eV": 5.58, "stable_charges": [2, 0], "further_charges_may_be_stable": true, "transition_levels": [{"charges": "+2/0", "above_valence_band_eV": 1.73, "below_conduction_band_eV": 3.85}]}, "ground_state": {"method": "r²SCAN", "program": "our DFT code", "energy_above_hull_meV_per_atom": 0, "magnetic_order": "none"}, "notes_on_the_results": {"notes": ["VASP then ran DD-RSH-CAM on four of the defect's structures and on the perfect cell, with the atoms held. Those are the states that were stable in r²SCAN or might become so, and the hybrid hasn't tested any other charge. The valence-band top is the perfect cell's highest level, moved by r²SCAN's step from its k-point to the true top, and the gap of 5.6 eV is DD-RSH-CAM's by our DFT code. These values leave out spin–orbit coupling, which narrows the ground state's gap by 0.02 eV. DD-RSH-CAM's share of exact exchange falls from 100% at short range to 24% at long range, which is the inverse of the crystal's electronic permittivity, and is half way between at 0.3 Å. Where a band edge is made of d levels whose shell isn't full, DD-RSH-CAM's gap can be far too wide: by 1 to 3 eV in the monoxides from MnO to NiO (Liu et al., 2020, J. Phys.: Condens. Matter 32, 015502). In our tests it is 0.7 eV too wide in TiO₂, whose shell is empty, and in LiCoO₂, whose cobalt has no moment, it is 6.5 eV where HSE06 gives 4.2.", "As the Fermi level rises through the gap, the defect's charge goes from +2 to 0. (+2/0) lies 1.73 eV above the valence-band top and 3.85 eV below the conduction-band bottom. It takes more than one electron at once, but there the charge +1 lies 0.06 eV higher, so near that a negative U isn't shown. No negative state was found to be stable in the gap.", "Counting from the valence-band top, the study from r²SCAN's energies, in HSE06's gap of 4.3 eV, has (+2/+1) unsettled at 0.61 eV; (+1/0) at 0.86 eV. That puts (+1/0) 3.47 eV below HSE06's conduction-band bottom. That study's energy at a charge of +1 isn't plain r²SCAN's, whose self-interaction tends to spread a carrier. The trapped hole's energy is taken from its orbital, as calculated in the same structure without that carrier.", "At a charge of 0, it has 6 O at 2.47 to 2.58 Å, where Ba had 12 O at 2.82 to 3.15 Å (of which 6 O are now 3.37 to 3.56 Å away), and lies 0.6 Å off the site. At a charge of +2, it has 9 O at 2.51 to 3.30 Å, where Ba had 12 O at 2.82 to 3.15 Å (of which 3 O are now 3.42 to 3.49 Å away), and lies 0.5 Å off the site, and 2 O atoms have moved 0.8 Å towards the defect's site, and two O have formed a bond of 1.51 Å.", "At a charge of +2, DD-RSH-CAM leaves a force of 0.8 eV/Å, net of any in the perfect cell, on an atom, so that state might gain up to some tenths of an eV by relaxing. With self-interaction taken out, the study in r²SCAN traps a hole 0.86 eV from the valence-band top, at a charge of +1. Methods can differ by half an eV or more on such a carrier, even on one structure.", "In the study in r²SCAN, the last hole at a charge of +2 is bound hardly more deeply, if at all, than one that traps itself in the perfect crystal, which gains 0.68 eV with its self-interaction avoided. So it may belong or pass to the host, and that charge may not be stable."]}, "run_times": {"this_property": ["Our DFT code, r²SCAN DFPT permittivity and Born charges with their ground state (10 atoms, 4×4×4 k-mesh, further k-points of its own for the field's response): 8 s on 16 vCPUs (AMD EPYC).", "Our DFT code, RPA@r²SCAN dielectric matrix at one q-point with its ground state (10 atoms, 4 k-points, 1,331 empty bands, 150 eV screening cutoff): 17 s on 16 vCPUs (AMD EPYC).", "Our DFT code, DD-RSH-CAM single point (10 atoms, 4×4×4 k-mesh): 26 s on 16 vCPUs (AMD EPYC).", "Our DFT code, DD-RSH-CAM's screened stand-in single point with band energies (10 atoms, 4×4×4 k-mesh, bands at 1 k-point): 30 s on 16 vCPUs (AMD EPYC).", "Our DFT code, HSE06 single point with band energies (10 atoms, 4×4×4 k-mesh, bands at 1 k-point): 28 s on 16 vCPUs (AMD EPYC).", "Our DFT code, r²SCAN single point with band energies (10 atoms, 5×5×5 k-mesh, bands at 4 k-points): 5 s on 4 vCPUs (AMD EPYC).", "Our DFT code, r²SCAN DFPT Γ-point phonons, permittivity and Born charges with their ground state (10 atoms, 4×4×4 k-mesh, further k-points of its own for the field's response): 15 s on 16 vCPUs (AMD EPYC).", "pydefect, finite-size charge corrections, 37 runs: 2 to 4 s each on 4 vCPUs (AMD EPYC), summing to 86 s.", "Its runs, timed or not, include those on the perfect crystal, and the semilocal search for the defect's structures."]}}